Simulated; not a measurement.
{"formula": "Pd12AuIn3", "space_group": "P4/mmm", "property": "orbital make-up of the electronic states", "method": {"name": "r²SCAN, with Löwdin's projections of the states", "program": "our DFT code", "known_error": "In our tests on 61 crystals, our DFT code and VASP agreed within 0.05 eV on a centre and 1 point on a share nine times in ten, but another choice of orbitals often changes a share by 10 to 60% of itself, and typically moves a centre by 0.1 eV, or by 0.3 for an early metal's d and 0.7 for a metal's p."}, "notes": ["Our DFT code projects the states on free atoms' orbitals, made orthogonal by Löwdin's method, and our own script averages over energy, so counts and shares are approximate.", "A shell's centre is the mean energy of the middle 80% of its filled states, over all its element's atoms, and its marks are the means around their 10% and 90% points. Its count includes its share of the bonds, so a formally empty shell has one too.", "Energies are from the Fermi level, and states are counted down to −12 eV, or −17 for In 5s and In 5p. A shell may have gaps between its marks, so its centre is a mean and needn't be a level. Weight in a distant band can pull a mark far out, and the centre too.", "Densities of states are of both spins, and are converged to about 5%, except beside narrow peaks and in dips. Those at the Fermi level are averaged over about 0.1 eV, so beside a steep edge they take in its tail.", "The rest of the states lies in shells that aren't named, such as most elements' outer s, or in no orbital, as between the atoms. Most metals' empty p shells aren't projected on, so their neighbours' counts and shares take in part of that weight.", "These states are calculated without spin–orbit coupling, which would split Au 5d and In 5p."], "values": {"filled_shells": {"Pd 4d": {"electrons_per_atom": 9.4, "centre_eV": -2.46, "lower_mark_eV": -4.4, "upper_mark_eV": -0.7}, "Au 5d": {"electrons_per_atom": 9.7, "centre_eV": -4.22, "lower_mark_eV": -5.3, "upper_mark_eV": -1.5}, "In 5s": {"electrons_per_atom": 1.1, "centre_eV": -6.16, "lower_mark_eV": -7.8, "upper_mark_eV": -1.0}, "In 5p": {"electrons_per_atom": 1.9, "centre_eV": -3.66, "lower_mark_eV": -5.7, "upper_mark_eV": -1.2}}, "states_at_the_fermi_level_per_eV_per_atom": 0.69, "mean_states_per_eV_per_atom_in_ranges_from_the_fermi_level": {"−1.5 to 0 eV": 1.46, "−0.3 to 0 eV": 0.98, "0 to 0.3 eV": 0.5, "0 to 1.5 eV": 0.3}, "shares_at_the_fermi_level_percent": {"Pd 4d": 83, "In 5s": 4, "In 5p": 4, "Au 5d": 1, "the rest": 9}, "states_at_the_fermi_level_per_eV_per_atom_of_its_element": {"Pd 4d": 0.76, "Au 5d": 0.12, "In 5s": 0.14, "In 5p": 0.13}}, "structure": {"cell": {"a": 4.007, "c": 15.796}, "sites": [["Pd", "1a", 0, 0, 0], ["Pd", "1b", 0, 0, 0.5], ["Pd", "2g", 0, 0, 0.248], ["Pd", "4i", 0, 0.5, 0.1242], ["Pd", "4i", 0, 0.5, 0.3739], ["Au", "1c", 0.5, 0.5, 0], ["In", "1d", 0.5, 0.5, 0.5], ["In", "2h", 0.5, 0.5, 0.249]], "relaxed_in": "r²SCAN", "starting_structure": "a calculated one from the Alexandria database"}, "ground_state": {"method": "r²SCAN", "program": "our DFT code", "energy_above_hull_meV_per_atom": 21, "magnetic_order": "none"}, "notes_on_the_results": {"notes": ["Within 1.5 eV of the Fermi level the density of states, per eV and atom and averaged over about 0.1 eV, is highest (2.47) at the lower end of that range. Within 1.5 eV of the Fermi level it is lowest (0.19) at +1.10 eV."]}, "run_times": {"this_property": ["Our DFT code, r²SCAN single point with density of states (16 atoms, 243 k-points, 1,280-point k-mesh for the density of states): 41 s on 16 vCPUs (AMD EPYC)."]}}